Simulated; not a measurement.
{"property": "XPS core-level shifts at a defect", "host": "wurtzite AlN", "formula": "AlN", "space_group": "P6_3mc", "defect": "B on a site of Al next to Y on a site of Al", "symbol": "B_Al–Y_Al(0)", "charge": 0, "series": ["Core-level shifts of Y in wurtzite AlN", "Core-level shifts of B in wurtzite AlN", "Core-level shifts of the host's atoms around a guest on a site of Al next to Y on a site of Al in wurtzite AlN"], "method": "Every value is calculated by DFT, and not measured, in the plane-wave PAW program VASP 6.6.1. The cell has 160 sites, on a lattice from r²SCAN in our DFT code, with one mean-value k-point, a cutoff of 410 eV and the PAW files Al_GW, B_GW, N and Y_sv. The start is the lowest state of this charge in an earlier search of many sites, shapes and spins, in r²SCAN and HSE06. Its relaxation is in the meta-GGA r²SCAN, as a closed shell. That state's bonds, charges and core levels are used to choose at most three atoms, within 5.5 Å of the defect. On that structure, r²SCAN, the screened hybrid HSE06 and the GGA PBEsol give each one's binding energy as the difference of two total energies (ΔSCF), without and with a whole core hole. Its electron leaves the cell, the valence electrons relax, and the atoms and the other core electrons are held. The hole has no spin, and there is no spin–orbit coupling. Such an energy holds a constant of the PAW file, so only its shift is given, from a reference in the same supercell. Our own code aligns each cell with the perfect one by its far atoms' core levels, and takes out the potential of a charged defect's images, as Kumagai and Oba's point charges (Phys. Rev. B 89, 195205) in the crystal's calculated static permittivity. Bader charges are from critic2, with the smooth valence density summed in the whole density's basins, so they can differ from all-electron ones. The warm-ups start from neutral atoms' density, which in a charged cell draws a harmless warning from VASP's mixer (BRMIX).", "definitions": "A positive shift is to a higher binding energy. It's that between two peaks of one sample, with one Fermi level, in the limit of few defects. A defect that moves the Fermi level also moves all the peaks together, which isn't counted. A charged defect's own potential is counted, with no screening by free carriers or by a nearby defect of the other sign. The initial-state part is from the Kohn–Sham core level in the ground state, and the screening part is the rest, which is negative where the electrons screen the hole better than at the reference. The final state is the one that an SCF with a closed shell reached, and there are no satellites, widths or intensities. Few atoms lie beside a dilute defect, so a shift doesn't show that its peak could be seen. A small v is a vacancy.", "lab_check": "This method missed its lab check, whose mark was a mean miss of 25%. On 36 shifts of a host's atom with one or two known bonds changed, r²SCAN's mean miss was 0.63 eV, or 56% of the measured shifts' mean size (59% in HSE06 and 52% in PBEsol). Of the 34 that were measured at 0.3 eV or more, it gave 33 the right sign and 1 almost no shift, but it gave the smaller shift of Si–H in silicon the wrong sign. All are lines of O, C, Si, Ge or As, so no metal's line was checked, and none was measured at a lone defect in a bulk crystal. They are of the same bond at a surface, at an interface or in a film, where its strain, screening and charge differ. Our shift was too large in 13 of the 14 where our defect was charged (mostly O–H), and too small in 15 of the 22 where it was neutral. On 6 shifts between two forms of a guest, mostly in heavily doped or implanted samples, r²SCAN's mean miss was 2.55 eV (89%), with every sign right. Most of that miss is from two shifts in SiO₂ between forms of opposite charge, which it made about 2.5 times too large.", "known_error": "In our tests in r²SCAN, a cell about twice as large moved 35 shifts at 16 charged defects by a mean 0.02 eV (1.5% of their mean size) and at most 0.08, and 12 shifts at 6 neutral ones by a mean 0.04 eV (6%) and at most 0.15, at a deep defect in silicon. A cutoff of 600 eV with harder PAW files for the light elements moved 20 shifts by a mean 0.01 eV (0.7%). Like atoms' core levels in the perfect cells differ by up to 0.04 eV, and mostly by under 0.01, so a shift of under 0.1 eV means little. Searching 61 defects again, with three times the random moves, found a lower state at 7 of their 183 stable charges (4%).", "notes": ["In our test on one pair of gas molecules, the frozen core of this PAW file for B made the B 1s shift 7% larger than all-electron ΔSCF's in PySCF."], "lines": [{"line": "Y 3d", "atom": "Y1", "which": "the defect's own Y", "neighbours_in_r²SCAN": "5 N at 2.15 to 2.68 Å", "Bader_charge_in_r²SCAN_e": 1.98, "against": "the line of Y_Al(0) in the same crystal", "shift_eV": {"r²SCAN": 0.23, "HSE06": 0.24, "PBEsol": 0.23}, "agreement_between_methods": "The three methods agree on the sign. They span 0.01 eV, or 4% of their mean size.", "parts_in_r²SCAN_eV": {"initial_state": 0.24, "screening": -0.01}, "alignment_and_images_included_in_r²SCAN_eV": -0.06, "reference_sites_in_r²SCAN": [{"neighbours": "5 N at 2.16 to 2.92 Å", "Bader_charge_e": 1.95}]}, {"line": "B 1s", "atom": "B2", "which": "the defect's own B", "neighbours_in_r²SCAN": "3 N at 1.47 to 1.55 Å", "Bader_charge_in_r²SCAN_e": 2.16, "against": "the line of B_Al(0) in the same crystal", "shift_eV": {"r²SCAN": -0.2, "HSE06": -0.14, "PBEsol": -0.28}, "agreement_between_methods": "The three methods agree on the sign. They span 0.14 eV, or 68% of their mean size.", "parts_in_r²SCAN_eV": {"initial_state": -0.34, "screening": 0.14}, "alignment_and_images_included_in_r²SCAN_eV": 0.03, "reference_sites_in_r²SCAN": [{"neighbours": "4 N at 1.66 to 1.68 Å", "Bader_charge_e": 2.13}]}, {"line": "N 1s", "atom": "N3", "which": "the N whose bonds the defect changes most, or one of several such, which is on or near a site of its own, 1.5 Å from the nearest part of the defect", "neighbours_in_r²SCAN": "1 B at 1.47 Å, 2 Al at 1.89 Å and 1 Y at 2.21 Å", "Bader_charge_in_r²SCAN_e": -2.27, "against": "the line of N in the perfect crystal", "shift_eV": {"r²SCAN": 0.07, "HSE06": 0.09, "PBEsol": 0.08}, "agreement_between_methods": "The three methods agree that it's within 0.1 eV of zero. They span 0.02 eV.", "parts_in_r²SCAN_eV": {"initial_state": 0.07, "screening": 0.0}, "alignment_and_images_included_in_r²SCAN_eV": -0.02, "reference_sites_in_r²SCAN": [{"neighbours": "4 Al at 1.89 to 1.90 Å", "Bader_charge_e": -2.4}]}], "structure_in_r²SCAN": {"shape": "One Y lies 0.32 Å from a 4-fold site of Al, with 5 N at 2.15 to 2.68 Å. One B lies 0.57 Å from a 4-fold site of Al, with 3 N at 1.47 to 1.55 Å. Those two atoms are 3.04 Å apart.", "largest_force_eV_per_Å": 0.02, "triplet_above_the_closed_shell_at_this_structure_and_k_point_eV": 4.82, "nearest_and_most_shifted_atoms": {"columns": "atom, x, y and z (Å from the defect's middle), Bader charge (e), and initial-state shift (eV; Al 2p, B 1s, N 1s and Y 3d) from its own site in the perfect crystal, or for one of the defect's own atoms from its reference", "rows": ["Y1 -0.966 0.563 1.032 +1.98 +0.24", "B2 0.966 -0.563 -1.032 +2.16 -0.34", "N3 0.872 -0.510 0.437 -2.27 +0.07", "N4 1.940 0.444 -1.691 -2.35 +0.68", "N5 0.588 -1.915 -1.690 -2.35 +0.70", "N6 -2.850 -0.413 0.659 -2.27 -0.58", "N7 -1.078 2.688 0.657 -2.27 -0.59", "N8 -1.059 0.605 3.318 -2.31 -0.27", "N9 -1.193 0.692 -1.631 -2.28 -0.53", "Al10 3.627 -0.322 -1.145 +2.40 +0.15", "Al11 2.101 -2.994 -1.144 +2.39 +0.19", "Al12 0.575 -2.169 1.297 +2.39 +0.10", "Al13 2.153 0.584 1.300 +2.39 +0.10", "Al14 -1.116 2.499 -1.215 +2.39 -0.47", "Al15 -2.714 -0.286 -1.215 +2.39 -0.46", "Al16 0.503 -2.028 -3.623 +2.40 +0.13", "Al17 1.976 2.343 -1.154 +2.40 +0.38"]}, "references": {"B_Al(0)": "One B lies on a 4-fold site of Al, with 4 N at 1.66 to 1.68 Å.", "Y_Al(0)": "One Y lies on a 4-fold site of Al, with 5 N at 2.16 to 2.92 Å."}, "primitive_cell_Å": ["3.1071 0.0000 0.0000", "-1.5536 2.6908 0.0000", "0.0000 0.0000 4.9789"], "supercell_matrix": [[-4, 0, 0], [1, -2, 2], [2, 5, 0]], "nearest_image_Å": 12.4}, "run_times": ["r²SCAN relaxation in VASP, with core levels and a triplet's single point, 3 runs (160 atoms): 589 to 1,191 s each on 16 vCPUs (AMD EPYC, Intel Xeon).", "r²SCAN relaxation of the perfect cell in VASP, with core levels (160 atoms): 205 s on 16 vCPUs (AMD EPYC).", "r²SCAN single point in VASP, and its Bader charges in critic2, 4 runs (160 atoms): 199 to 316 s each on 16 vCPUs (AMD EPYC, Intel Xeon).", "r²SCAN single points without a core hole and with each, in VASP, from a semilocal warm-up, 4 runs (160 atoms): 313 to 1,661 s each on 16 vCPUs (AMD EPYC).", "HSE06 single point without a core hole, in VASP, from a semilocal warm-up, 4 runs (160 atoms): 448 to 949 s each on 16 vCPUs (AMD EPYC, Intel Xeon).", "HSE06 single point with a core hole, in VASP, from a semilocal warm-up, 6 runs (160 atoms): 395 to 805 s each on 16 vCPUs (AMD EPYC, Intel Xeon).", "PBEsol single points without a core hole and with each, in VASP, from a semilocal warm-up, 4 runs (160 atoms): 100 to 242 s each on 16 vCPUs (AMD EPYC, Intel Xeon).", "PBEsol single point without a core hole, in VASP, from a semilocal warm-up (160 atoms): 59 s on 16 vCPUs (Intel Xeon)."]}